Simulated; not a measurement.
{"formula": "ThPd2Ge2", "space_group": "I4/mmm", "property": "Bader charges", "method": {"name": "r²SCAN, with Bader's analysis of the density", "program": "our DFT code", "known_error": "In our tests on over 100 crystals, our DFT code's and VASP's mean charges of an element differed by 0.01 e in the median, and by about 0.3 e at most, in perchlorates, where our DFT code's match a calculation with all the electrons."}, "notes": ["A Bader charge is not an oxidation state: in a salt it's usually smaller, and in an alloy it also counts how the atoms share the space.", "Our own script averages the atoms' charges, and gives any maximum of the density on a bond between two like atoms of a non-metal or metalloid to those atoms.", "Electrons between the atoms, as in an electride, count as an atom's unless the density has a maximum there.", "The values leave out spin–orbit coupling."], "caution": "The crystal's structure or ground state is in some doubt; see the notes after the results.", "structure": {"cell": {"a": 4.317, "c": 10.161}, "sites": [["Th", "2a", 0, 0, 0], ["Pd", "4d", 0, 0.5, 0.25], ["Ge", "4e", 0, 0, 0.3789]], "relaxed_in": "r²SCAN", "starting_structure": "a calculated one from the Materials Project"}, "values": {"mean_charges_e": {"Th": 1.88, "Pd": -0.65, "Ge": -0.29}, "mean_basin_volumes_Å3": {"Th": 22.6, "Pd": 18.6, "Ge": 17.4}}, "ground_state": {"method": "r²SCAN", "program": "our DFT code", "energy_above_hull_meV_per_atom": 0, "magnetic_order": "none"}, "notes_on_the_results": {"notes": ["The remaining notes are on the crystal's structure and ground state.", "Learned potentials relaxed some other structures of this formula and put them higher, and DFT didn't calculate them, so one may still be lower."]}, "run_times": {"this_property": ["Our DFT code, r²SCAN single point with Bader charges (5 atoms, 972 k-points): 14 s on 4 vCPUs (AMD EPYC)."]}}